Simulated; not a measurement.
{"formula": "VWF6", "space_group": "R-3", "property": "band gap", "method": {"name": "HSE06, without phonons or spin–orbit coupling", "program": "dft", "known_error": "In our tests on 44 magnetic insulators of 3d metals, HSE06 missed the measured gap, mostly an edge of absorption, by 0.7 eV on average, and was usually too wide."}, "notes": ["The least direct gap is taken within one spin.", "HSE06 can hold up moments and open a false gap in a compound that is really a metal, as many with one d electron or a mixed valence are.", "Spin–orbit coupling, which is left out, may change this gap.", "An atomic sphere holds only a third to three quarters of a 4d or 5d ion's spin.", "Coordinates of k are in the reciprocal axes of the conventional cell.", "The remaining notes are on the crystal's structure and ground state.", "The gap in r²SCAN+U may be too narrow, but a U on Mo or W can also open a gap in a crystal that is really a metal.", "The magnetic orders were compared without spin–orbit coupling, which is strong on W, and can change which is lowest.", "r²SCAN+U can choose the wrong magnetic order, or give one to a crystal that really has none."], "values": {"band_gap_eV": 1.2, "gap_type": "indirect", "valence_top_at": "zone-boundary point k = (0, 0.5, 1)", "conduction_bottom_at": "zone-boundary point k = (0.5, 0, 0.5)", "least_direct_gap_eV": 1.37, "least_direct_gap_at": "zone-boundary point k = (0.5, 0, 0.5)", "band_gap_with_spin_orbit_eV": null, "sizes_of_the_largest_moments_within_atomic_spheres_μB": {"V": 2.23, "W": 1.01}}, "structure": {"cell": {"a": 5.119, "c": 14.388}, "sites": [["V", "3a", 0, 0, 0], ["W", "3b", 0, 0, 0.5], ["F", "18f", 0.0104, 0.3726, 0.2502]], "relaxed_in": "r²SCAN+U (U = 1 eV on V and 3 eV on W)", "starting_structure": "a calculated one from the Alexandria database"}, "ground_state": {"method": "r²SCAN+U", "program": "dft", "energy_above_hull_meV_per_atom": 13, "band_gap_eV": 0.55, "band_gap_with_spin_orbit_eV": 0.56, "magnetic_order": "ferromagnetic"}, "notes_on_the_results": {"notes": ["Both edges belong to the majority spin.", "HSE06 with spin–orbit coupling isn't set up here for magnets. The change that the coupling makes in r²SCAN+U would leave a gap of 1.21 eV, but what it does to this partly filled shell there needn't hold in HSE06."]}, "run_times": {"this_property": ["HSE06 single point with band energies (8 atoms, 4×4×4 k-mesh, bands at 3 k-points, spin-polarised): 22 s on 16 vCPUs (AMD EPYC)."]}}